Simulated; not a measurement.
{"title": "Diffusion of Cu through NbC, by Nb vacancies", "series": ["Cu in conducting carbides, on a metal's site", "Guests in NbC, on the Nb site"], "method": "Plane-wave PAW DFT in our DFT code, in a neutral periodic cell of the ideal crystal, of fixed size, at 0 K, with no zero-point energy or spin–orbit coupling. The learned potential PET-OMat-S 1.0 proposed starting structures, and gives none of the values. r²SCAN relaxed them with quicker settings: a 2×2×2 k-mesh, a smearing of 0.2 eV, coarser grids, larger cores for a host's late metals, and plane waves that fade out around 390 eV. r²SCAN's energies are single points at those structures, on a 5×5×5 mesh (interpolated from a coarser one) with that cutoff at 450 eV and a search for lower electronic and magnetic states, and are extrapolated from a smearing of 0.1 eV to none. PBEsol, RPBE and optB86b-vdW gave single points on the coarse mesh, with spin only where r²SCAN has moments and with those structures stretched to each one's own lattice, and take r²SCAN's correction for the mesh. HSE06 did likewise at r²SCAN's lattice, for r²SCAN's lowest form and highest saddle alone, though a hybrid on so coarse a mesh is unreliable in a conductor.", "search": "The potential found 23 forms and tried 99 paths between them. r²SCAN then made 15 relaxations, screened the saddles that could matter by single points, and made 2 climbing-image elastic bands, from bent starts. No saddle's vibrations were calculated. The search allows one vacancy, within 5.8 Å of the guest, and at most one host atom on a wrong site, so it leaves out clusters of vacancies. This is diffusion through the perfect lattice, while in a real film grain boundaries are often much faster.", "definitions": "The migration barrier is the highest saddle of the lowest path found on which the guest can travel without end, over the defect's lowest form. The pair has to travel as a whole, so the vacancy must also get round the guest, or leave it and come back. A binding energy is positive where the two attract. The activation energies are the highest saddle over the lone guest on its site, with and without the cost of making the vacancy, and hold at low temperature while few guests are paired. But where a vacancy costs less than the binding energy, most guests on these sites are paired in equilibrium, so the one with equilibrium vacancies counts from the pair, and equals the migration barrier. Clusters aren't allowed for. A guest that prefers another sort of site has to pay that difference too. A removed host atom goes to a reservoir at either of two limits. Each is where the host meets that pure element (body-centred cubic Nb; diamond) or, if that comes first, where the other element's vacancies cost nothing. Each method has its own limits, which are named as in r²SCAN. These are outer bounds, which ignore antisites, the host's other compounds and any that the guest would form. A relaxation volume is by how much the defect would swell a free crystal, and directions are on the conventional cell's three axes.", "known_errors": "Against measurements, the main method's activation energies with equilibrium vacancies, taken at a pure element's chemical potential or midway between the two and not at these records' narrower limits, were 51% off on average (2.25 eV, and at worst 101% too high, for Mo in MoSi₂) for 10 cases in TiC, ZrC, NbC, NiAl, MoSi₂, TiSi₂, CoSi₂ and TiN, and 9 were too high. That misses our mark for the values. The other functionals erred alike. The cell's size and the search's limits explain a part. The rest, which wasn't tested, is probably that real samples are off stoichiometry, and diffuse by clusters of defects or along boundaries. So diffusion in a real film may be many decades faster. The barrier wasn't checked apart from the other terms. In tests, a final mesh 1.6 times as dense moved 9 barriers by 0.01 eV on average (0.4% of their size, and 0.03 eV at most), and 21 vacancies' formation energies by 0.03 eV on average (1.4% of their size, and 0.13 eV at most). Cells of twice the size moved 14 barriers by 0.09 eV on average (3.0% of their size, and 0.39 eV at most), and 12 vacancies' formation energies by 0.07 eV on average (2.3% of their size, and 0.29 eV at most). VASP in our DFT code's place moved 7 barriers by 0.01 eV on average (0.3% of their size, and 0.02 eV at most), and 4 vacancies' formation energies by 0.01 eV on average (0.3% of their size, and 0.02 eV at most). The search can miss a lower path or form. Of 53 routes that a test searched again, twice as hard and with other potentials, 4 ended with a saddle or a resting form over 0.1 eV lower, and 2 with one that much higher, by up to 23% of the barrier. Binding energies are less sure in proportion. The denser mesh moved 7 of them by 0.03 eV on average (9% of their size, and 0.06 eV at most), and the larger cells moved 10 by 0.04 eV (10%, and 0.14 eV at most).", "host": {"name": "NbC", "structure": "rock salt", "space_group": "Fm-3m (225)", "r²SCAN lattice constants, Å": [4.482, 4.482, 4.482], "r²SCAN bulk modulus, GPa": 311, "supercell": "128 sites, at least 12.68 Å from their images", "formation energy, eV per atom": {"r²SCAN": -0.69, "PBEsol": -0.63, "RPBE": -0.61, "optB86b-vdW": -0.65}, "r²SCAN mean Bader charges, e": {"Nb": 1.85, "C": -1.85}, "r²SCAN chemical potentials, in eV from the pure elements'": {"Nb-rich (where C vacancies cost nothing)": {"Nb": -1.32, "C": -0.06}, "C-rich": {"Nb": -1.38, "C": 0.0}}}, "values": {"migration barrier, eV": {"r²SCAN": 3.73, "PBEsol": 4.03, "RPBE": 3.69, "optB86b-vdW": 3.92, "HSE06": 3.79}, "vacancy's formation energy, eV": {"against pure Nb": {"r²SCAN": 4.43, "PBEsol": 4.94, "RPBE": 4.22, "optB86b-vdW": 4.68}, "Nb-rich (where C vacancies cost nothing)": {"r²SCAN": 3.11, "optB86b-vdW": 3.5}, "C-rich": {"r²SCAN": 3.04, "optB86b-vdW": 3.38}}, "activation energy with equilibrium vacancies, eV": {"Nb-rich (where C vacancies cost nothing)": {"r²SCAN": 6.9, "optB86b-vdW": 7.46}, "C-rich": {"r²SCAN": 6.83, "optB86b-vdW": 7.34}}, "binding energy of the lowest pair, eV": {"r²SCAN": -0.06, "PBEsol": -0.05, "RPBE": -0.05, "optB86b-vdW": -0.04}, "activation energy at a fixed concentration of vacancies, eV": {"r²SCAN": 3.79, "PBEsol": 4.08, "RPBE": 3.74, "optB86b-vdW": 3.96}, "r²SCAN binding energy of a pair 5.49 Å apart, partly with the quicker settings, eV": -0.06, "the path's highest hop that moves the guest": {"in which": "the guest moves 1.5 Å", "its top over the lowest pair, eV": {"r²SCAN": 0.22, "PBEsol": 0.29, "RPBE": 0.23, "optB86b-vdW": 0.29}}, "directions": "That barrier is for travel in all three dimensions.", "agreement": "r²SCAN, PBEsol, RPBE and optB86b-vdW put the migration barrier from 3.69 to 4.03 eV, a spread of 9% of r²SCAN's value."}, "rates": {"about": "Each is log₁₀ of a rate in s⁻¹, as ν exp(−E/kT) with that functional's energy. ν is 4.5 THz, the frequency in a sine-shaped well of the limiting hop's r²SCAN height, length and mass. That leaves out the entropy and the number of equivalent hops, which can add two or more decades, and an error of 0.1 eV is 0.75 decades at 400 °C.", "one pair's passages over the highest saddle": {"100 °C": {"r²SCAN": -37.8, "PBEsol": -41.8, "RPBE": -37.2, "optB86b-vdW": -40.2}, "400 °C": {"r²SCAN": -15.3, "PBEsol": -17.5, "RPBE": -15.0, "optB86b-vdW": -16.7}, "800 °C": {"r²SCAN": -4.9, "PBEsol": -6.3, "RPBE": -4.7, "optB86b-vdW": -5.7}}}, "the lowest form, in r²SCAN": {"form": "The guest is on a site of Nb, 0.3 Å from its centre. Empty site: Nb (4.3 Å from the guest).", "guest's nearest atoms' distances, Å": {"C": [2.1, 2.13, 2.15, 2.45, 2.46, 2.48]}, "guest's Bader charge, e": 0.66, "guest's Bader volume, Å³": 9.7, "guest's moment, μB": 0.0, "relaxation volume, Å³": -4.1, "atoms around the guest (x y z from it, Å)": "C 2.08 -0.18 0.16; C -0.18 2.11 0.16; C -0.18 -0.18 -2.13; C -2.44 -0.19 0.16; C -0.18 -0.19 2.45; C -0.18 -2.47 0.16; Nb 2.11 1.97 0.16; Nb 2.10 -0.20 -2.00; Nb -0.17 2.04 -2.07; Nb 2.09 -0.18 2.31; Nb -0.18 2.02 2.38; Nb -2.40 2.01 0.17; Nb 2.09 -2.34 0.15; Nb -2.40 -0.19 -2.04; Nb -0.17 -2.41 -2.05; Nb -2.39 -0.18 2.35; Nb -0.17 -2.39 2.36; Nb -2.39 -2.38 0.15"}, "the highest saddle, in r²SCAN": {"on a hop in which": "an atom of Nb moves 3.06 Å", "that atom's nearest atoms' distances, Å": {"C": [1.95, 2.05, 2.14, 2.16]}, "guest's nearest atoms' distances, Å": {"C": [1.96, 2.04, 2.13, 2.46]}, "guest's Bader charge, e": 0.52, "guest's Bader volume, Å³": 9.7, "guest's moment, μB": 0.0, "relaxation volume, Å³": 3.1, "atoms around the guest (x y z from it, Å)": "C -0.20 0.33 -1.92; C -0.19 -1.99 0.44; C 2.06 0.32 0.44; C -2.38 0.43 0.46; C -0.30 2.55 0.44; Nb -1.14 1.34 2.00; Nb -0.21 -1.96 -1.86; Nb 2.06 0.33 -1.82; Nb 2.02 -1.89 0.42; C 0.04 0.08 2.91; Nb -2.44 0.32 -1.81; Nb -2.39 -1.84 0.52; Nb -0.20 2.57 -1.80; Nb 1.97 2.51 0.52; C 2.03 -1.91 -1.82; Nb -0.23 -1.96 2.70; Nb 2.07 0.35 2.67"}, "path": {"about": "Energies here are r²SCAN's with the quicker settings, over form A, which is the lowest with the final ones. These hops can be repeated without end, and each round advances the guest by 1.58 Å along [1 0 1] on average.", "forms": {"A": {"energy, eV": 0.0, "form": "The guest is on a site of Nb, 0.3 Å from its centre. Empty site: Nb (4.3 Å from the guest)."}, "B": {"energy, eV": 0.07, "form": "The guest lies off the sites, 0.84 Å from the nearest. Empty sites: Nb (0.8 Å from the guest), Nb (2.3 Å from the guest)."}}, "hops": [{"from": "B", "to": "B", "in which": "an atom of Nb moves 3.06 Å", "top, eV": 3.67}, {"from": "B", "to": "B", "in which": "the guest moves 1.5 Å", "top, eV": 0.19}]}, "notes_on_the_results": {"doubts": ["In PBEsol and RPBE, unlike r²SCAN, this ideal crystal would gain by forming vacancies or its elements at any chemical potentials, so they have no values at the limits. In PBEsol that may come only from a slight distortion of the perfect supercell."]}, "run_times": ["r²SCAN relaxation of the perfect supercell, in our DFT code (128 atoms): 99 s on 16 vCPUs (AMD EPYC).", "r²SCAN single points at the full cutoff, on the fine mesh with a search for lower electronic states, and on the coarse mesh, in our DFT code, 7 runs (127 to 128 atoms): 516 to 953 s each on 16 vCPUs (AMD EPYC).", "single points in PBEsol, RPBE, optB86b-vdW, in our DFT code, 4 runs (127 to 128 atoms): 107 to 861 s each on 8 vCPUs (AMD EPYC).", "relaxations of a reference crystal or molecule in each functional, in our DFT code, 8 runs (1 to 8 atoms): 4 to 13 s each on 8 vCPUs (AMD EPYC).", "a search for forms and paths with the learned potential PET-OMat-S 1.0, which only proposes structures (127 atoms): 1,925 s on 8 vCPUs (Intel Xeon).", "a stretch of the search for the lowest path, which is many r²SCAN relaxations and elastic bands, in our DFT code (127 atoms): 2,249 s on 16 vCPUs (AMD EPYC).", "single points in HSE06, in our DFT code (127 atoms): 64 s on one H200.", "a search for single sites' forms with the learned potential PET-OMat-S 1.0, which only proposes structures, 2 runs (127 to 128 atoms): 119 to 439 s each on 4 vCPUs (AMD EPYC).", "r²SCAN relaxations of one site, in our DFT code, 2 runs (127 to 128 atoms): 376 to 807 s each on 8 vCPUs (AMD EPYC)."]}